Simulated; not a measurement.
{"subject": "A step of wet etching: the Si–O bond of Si(CH₃)₂–O in the ring Si(CH₃)₂O(SiH₂O)₃, attacked in water by water, with 3 further water molecules", "context": "The cluster is a free molecule that stands for one site of a low-k organosilicate, with no lattice to hold it. The etchant is met in rinses and every aqueous bath. Clusters and etchants are crossed systematically, so this needn't be a workable etch, and one step's rate isn't a film's etch rate.", "cluster_smiles": "C[Si:1]1(C)O[SiH2]O[SiH2]O[SiH2][O:2]1", "etchant_smiles": "[OH2:3]", "numbered_atoms": "1 is the centre, 2 leaves it, and 3 or an atom like it attacks. Protons on N, O, S and halogens are free to move, so the names are of the starting forms.", "total_charge": 0, "method": {"search": "A learned potential (OrbMol-v2), with a correction for the solvent that we fitted to DFT, searched at random for the complexes, intermediates and saddles, with protons passing directly or by way of the other molecules. It kept only paths on which the named etchant breaks the named bond, though a water may bind the centre too, and which leave the cluster's other bonds whole. So an attack by another of the molecules, on another bond or on a capping group may be faster. Most of that search ran on a quicker network that we taught to copy the potential, which then refined the lowest. All structures are closed shells, so no path by way of radicals, or of the solid's own electrons and holes, was searched.", "structures_and_vibrations": "B3LYP-D4 in PySCF, in a C-PCM continuum of water with SMD's radii (but at least 2 Å for metals), then converged the lowest candidates, followed each saddle downhill to both its ends by relaxations in short steps, and gave the vibrations, by differences of its forces. Its basis is def2-SVP on H to F, and def2-TZVP on heavier atoms without the main groups' f functions, with diffuse functions on N, chalcogens and halogens. Every structure, vibration and energy here is from DFT or beyond. ", "energies": "Final energies are single points by PySCF, in the def2-TZVPD basis with density fitting, in SMD's continuum of water at 25 °C, with SMD18's radii for Br and I and at least 2 Å for each metal. Elements past Kr have def2's scalar-relativistic core potentials, and there is no other relativity, no spin–orbit coupling and no counterpoise correction. The second continuum is C-PCM, with 1.2 times the van der Waals radii (1.32 Å for H, and at least 2.4 Å for metals) and no surface tensions. The values in a vacuum are on the same structures. There most ions with two or more negative charges don't bind their last electrons, which only the basis holds in. CCSD(T) is a composite estimate of its basis limit in a vacuum, with ωB97M-V's solvation energy added: Hartree–Fock in quadruple zeta, MP2's correlation extrapolated from triple and quadruple zeta (both by PySCF), and Psi4's DLPNO-CCSD(T) less its local MP2 in triple zeta, with its normal cut-offs, but for a tight one on pairs and looser ones on triples. The bases are jun-cc-pV(n+d)Z for H, B to F and Al to Cl, cc-pwCVnZ for the d block, and aug-cc-pwCVnZ less its highest diffuse shell for the heavier p block, with core potentials from Cu on. The d block's outer cores and the heavier p block's d shells are correlated, and other cores are frozen. On 14 small reactions of ours, the local approximation was 0.014 eV (0.6% of their mean size) from canonical CCSD(T) on average, and at most 0.04 eV (3%), and bound every complex a little too weakly.", "charges_and_bond_orders": "Charges, Wiberg's bond orders (both in intrinsic atomic orbitals) and frontier levels are ωB97M-V's in SMD. Atoms are numbered by their lines in that point's own structure, and angles are in degrees.", "free_energies": "A free energy adds to each method's energy the zero-point and thermal terms of a rigid rotor and harmonic oscillator, with Grimme's free-rotor entropy for soft modes, at 1 mol/L. Each state is the lowest arrangement that was found for it, with no symmetry number or entropy of conformers, so values are for one bond. Changes of conformer and of hydrogen bonds, the moves of protons away from an intermediate's centre or within the reactants' and products' complexes, and a metal's uptake of water are all taken to be fast.", "barriers_and_rates": "The barrier is the largest rise in free energy along the path, from the separate reactants, their complex, or any intermediate that is reached before that rise's top. B3LYP-D4, with estimated thermal terms, judges which minima off the path are so reached. But where such a minimum seemed deep enough to raise the barrier, and its way in lay within about 30 kJ/mol of that top, ωB97M-V at 25 °C settles it for all methods. Every method's barrier is along the path that is lowest by ωB97M-V, which needn't be its own lowest. Rates are Eyring's, with no tunnelling or recrossing. The continuum is that of pure water at 25 °C at every temperature, which is a rough stand-in for a hot or concentrated bath, and its own entropy is counted in the energy. Bringing molecules together costs a gas's entropy here, so a barrier from the separate reactants probably grows too fast with temperature, by roughly 15 kJ/mol in 100 K, and these rates give no reliable activation energy."}, "known_errors": "These calculations missed their check against measurements, in every method. On 31 measured rates of molecules in water, ωB97M-V's barriers are 13 kJ/mol (17%) off on average, which is over a hundredfold in rate. It orders 49 of 53 clearly different pairs of molecules' rates rightly, but its differences are about as far off as the measured ones are large. Against 19 etch rates of Si, Ge and their compounds, each taken as one site's barrier, it's 27 kJ/mol (30%) off, and orders only 16 of 21 clear pairs rightly, so it doesn't predict selectivities. Its 22 activation energies are 30 kJ/mol (51%) too low on average. No molecule tested an oxidation, fluoride's attack on Si, or any bond of Si or Ge but Si–O, and nothing tested HfO₂, ZrO₂, a low-k film or any III–V compound but AlN. For Si–O bonds, ωB97M-V's barriers are 13 kJ/mol (19%) too high on average for four methylsiloxanes with H₃O⁺ and OH⁻, but 30 (30%) too low against six etch rates of silica. In our own tests, three new searches in place of the one, with an earlier and less thorough way of following them up, moved 102 barriers by 4 kJ/mol (6%) on average, 13 of them by over 10, and by at most 26. Converging and vibrating the structures again in a triple-zeta basis on every atom moved 21 smaller cases' barriers by 1.2 kJ/mol (1.4%) on average, and by at most 4. The forces leave out the grid's response. Adding it, on a finer grid, moved 34 structures' free energies by 0.3 kJ/mol on average (0.4% of a typical barrier), and by at most 3.", "separate_reactants": {"about": "The zero of every level is the cluster alone at 1 mol/L, and the etchant together with its waters at 13.8 mol/L, which is pure water's 55.3 shared among such clusters, each in the continuum.", "cluster": {"centre": "Si2", "centre's_charge": 1.72, "centre's_neighbours": [{"atoms": "Si2–O10", "group": "O(Si), which leaves", "length_ang": 1.656, "bond_order": 0.71, "charge": -1.01, "hydrogen_bonds_accepted": 0}, {"atoms": "Si2–C1", "group": "CH₃", "length_ang": 1.853, "bond_order": 0.81, "charge": -0.93, "angle_from_the_leaving_atom": 109}, {"atoms": "Si2–C3", "group": "CH₃", "length_ang": 1.846, "bond_order": 0.83, "charge": -0.92, "angle_from_the_leaving_atom": 108}, {"atoms": "Si2–O4", "group": "O(Si)", "length_ang": 1.657, "bond_order": 0.71, "charge": -1.01, "hydrogen_bonds_accepted": 0, "angle_from_the_leaving_atom": 107}], "highest_filled_eV": -10.355, "lowest_empty_eV": 0.922}, "etchant_with_its_waters": {"molecules": "4 H₂O", "highest_filled_eV": -11.552}}, "mechanism": "direct: no adduct of the new group was found to lie on the path", "lowest_path_found": [{"point": "the reactants' complex", "molecules": "Si₄C₂H₁₂O₄ + 4 H₂O", "free_energy_at_25_C_kJ_per_mol": {"ωB97M-V": 25.3, "PBE0-D3(BJ)": 22.3, "r²SCAN-D4": 22.3, "LC-ωPBE-D3(BJ)": 24.9, "ωB97M-V in C-PCM": 33.8}, "energy_without_thermal_terms_by_ωB97M-V_kJ_per_mol": -33.3, "centre": "Si2", "centre's_charge": 1.7, "centre's_neighbours": [{"atoms": "Si2–O10", "group": "O(Si), which leaves", "length_ang": 1.664, "bond_order": 0.7, "charge": -0.99, "hydrogen_bonds_accepted": 1}, {"atoms": "Si2–C1", "group": "CH₃", "length_ang": 1.85, "bond_order": 0.83, "charge": -0.92, "angle_from_the_leaving_atom": 109}, {"atoms": "Si2–C3", "group": "CH₃", "length_ang": 1.843, "bond_order": 0.85, "charge": -0.91, "angle_from_the_leaving_atom": 108}, {"atoms": "Si2–O4", "group": "O(Si)", "length_ang": 1.668, "bond_order": 0.69, "charge": -0.99, "hydrogen_bonds_accepted": 1, "angle_from_the_leaving_atom": 106}]}, {"point": "saddle 1", "what": "Between the two ends of its descents, Si2–O14 forms, Si2–O10 breaks, H27 moves from O11 to O13, H28 moves from O12 to O11, H29 moves from O14 to O12 and H31 moves from O13 to O10.", "unstable_mode_per_cm": "456i", "that_mode_mostly_changes": ["O13–H27", "O11–H27"], "free_energy_at_25_C_kJ_per_mol": {"ωB97M-V": 130.7, "PBE0-D3(BJ)": 128.4, "r²SCAN-D4": 118.0, "LC-ωPBE-D3(BJ)": 128.5, "ωB97M-V in C-PCM": 143.2}, "energy_without_thermal_terms_by_ωB97M-V_kJ_per_mol": 77.2, "centre": "Si2", "centre's_charge": 1.64, "centre's_neighbours": [{"atoms": "Si2–O10", "group": "O(Si), which leaves", "length_ang": 1.999, "bond_order": 0.36, "charge": -0.99, "hydrogen_bonds_accepted": 1}, {"atoms": "Si2–C1", "group": "CH₃", "length_ang": 1.885, "bond_order": 0.8, "charge": -0.89, "angle_from_the_leaving_atom": 87}, {"atoms": "Si2–C3", "group": "CH₃", "length_ang": 1.876, "bond_order": 0.8, "charge": -0.89, "angle_from_the_leaving_atom": 93}, {"atoms": "Si2–O4", "group": "O(Si)", "length_ang": 1.694, "bond_order": 0.67, "charge": -1.0, "hydrogen_bonds_accepted": 0, "angle_from_the_leaving_atom": 84}, {"atoms": "Si2–O14", "group": "OH", "length_ang": 1.807, "bond_order": 0.52, "charge": -0.91, "hydrogen_bonds_accepted": 1, "angle_from_the_leaving_atom": 168}], "other_changing_bonds": [{"atoms": "O10–H31", "length_ang": 1.541, "bond_order": 0.17}, {"atoms": "O11–H27", "length_ang": 1.164, "bond_order": 0.47}, {"atoms": "O11–H28", "length_ang": 1.028, "bond_order": 0.65}, {"atoms": "O12–H28", "length_ang": 1.555, "bond_order": 0.18}, {"atoms": "O13–H27", "length_ang": 1.264, "bond_order": 0.37}, {"atoms": "O13–H31", "length_ang": 1.028, "bond_order": 0.66}]}, {"point": "the products' complex", "molecules": "Si₄C₂H₁₄O₅ + 3 H₂O", "free_energy_at_25_C_kJ_per_mol": {"ωB97M-V": 31.9, "PBE0-D3(BJ)": 26.0, "r²SCAN-D4": 25.6, "LC-ωPBE-D3(BJ)": 31.1, "ωB97M-V in C-PCM": 34.7}, "energy_without_thermal_terms_by_ωB97M-V_kJ_per_mol": -22.3, "centre": "Si2", "centre's_charge": 1.72, "centre's_neighbours": [{"atoms": "Si2–O10", "group": "OH(Si), which leaves", "length_ang": 3.777, "bond_order": 0, "charge": -0.9, "hydrogen_bonds_accepted": 1}, {"atoms": "Si2–C1", "group": "CH₃", "length_ang": 1.851, "bond_order": 0.82, "charge": -0.92}, {"atoms": "Si2–C3", "group": "CH₃", "length_ang": 1.851, "bond_order": 0.82, "charge": -0.92}, {"atoms": "Si2–O4", "group": "O(Si)", "length_ang": 1.658, "bond_order": 0.69, "charge": -1.0, "hydrogen_bonds_accepted": 0}, {"atoms": "Si2–O11", "group": "OH", "length_ang": 1.662, "bond_order": 0.74, "charge": -0.88, "hydrogen_bonds_accepted": 1}]}], "barrier": {"at_25_C_kJ_per_mol": {"ωB97M-V": 130.7, "PBE0-D3(BJ)": 128.4, "r²SCAN-D4": 118.0, "LC-ωPBE-D3(BJ)": 128.5, "ωB97M-V in C-PCM": 143.2}, "range_over_the_methods_kJ_per_mol": 25.2, "that_range_as_percent_of_ωB97M-V's_barrier": 19, "by_ωB97M-V_it_runs": "from the separate reactants to saddle 1", "its_parts_by_ωB97M-V_kJ_per_mol": {"energy_in_a_vacuum": 111.9, "the_continuum": -34.7, "zero_point_energy": 0.5, "thermal_enthalpy": -5.1, "minus_T_times_entropy": 58.2}, "the_same_rise_by_the_structures'_B3LYP-D4_kJ_per_mol": 139.0}, "rates": [{"celsius": 25, "barrier_by_ωB97M-V_kJ_per_mol": 130.7, "log10_of_the_rate_per_second_in_pure_water": {"ωB97M-V": -10.1, "PBE0-D3(BJ)": -9.7, "r²SCAN-D4": -7.9, "LC-ωPBE-D3(BJ)": -9.7, "ωB97M-V in C-PCM": -12.3}}, {"celsius": 80, "barrier_by_ωB97M-V_kJ_per_mol": 141.7, "log10_of_the_rate_per_second_in_pure_water": {"ωB97M-V": -8.1, "PBE0-D3(BJ)": -7.7, "r²SCAN-D4": -6.2, "LC-ωPBE-D3(BJ)": -7.8, "ωB97M-V in C-PCM": -9.9}}, {"celsius": 160, "barrier_by_ωB97M-V_kJ_per_mol": 157.7, "log10_of_the_rate_per_second_in_pure_water": {"ωB97M-V": -6.1, "PBE0-D3(BJ)": -5.8, "r²SCAN-D4": -4.5, "LC-ωPBE-D3(BJ)": -5.8, "ωB97M-V in C-PCM": -7.6}}], "another_path": {"mechanism": "associative: the centre takes a new group, and the bond breaks afterwards", "points": ["the reactants' complex", {"point": "saddle 2", "what": "Between the two ends of its descents, Si2–O12 forms, H31 moves from O13 to O11 and H32 moves from O12 to O13.", "unstable_mode_per_cm": "590i", "that_mode_mostly_changes": ["O13–H31", "O11–H31"], "free_energy_at_25_C_kJ_per_mol": {"ωB97M-V": 132.6, "PBE0-D3(BJ)": 127.7, "r²SCAN-D4": 119.1, "LC-ωPBE-D3(BJ)": 131.3, "ωB97M-V in C-PCM": 141.7}, "energy_without_thermal_terms_by_ωB97M-V_kJ_per_mol": 75.6, "note": "By ωB97M-V, with the thermal terms, it lies under a neighbouring minimum, and so is no barrier from that side.", "centre": "Si2", "centre's_charge": 1.64, "centre's_neighbours": [{"atoms": "Si2–O10", "group": "O(Si), which leaves", "length_ang": 1.74, "bond_order": 0.6, "charge": -0.98, "hydrogen_bonds_accepted": 1}, {"atoms": "Si2–C1", "group": "CH₃", "length_ang": 1.879, "bond_order": 0.81, "charge": -0.89, "angle_from_the_leaving_atom": 115}, {"atoms": "Si2–C3", "group": "CH₃", "length_ang": 1.885, "bond_order": 0.81, "charge": -0.89, "angle_from_the_leaving_atom": 120}, {"atoms": "Si2–O4", "group": "O(Si)", "length_ang": 1.835, "bond_order": 0.48, "charge": -1.03, "hydrogen_bonds_accepted": 0, "angle_from_the_leaving_atom": 89}, {"atoms": "Si2–O12", "group": "OH", "length_ang": 1.877, "bond_order": 0.47, "charge": -0.87, "hydrogen_bonds_accepted": 1, "angle_from_the_leaving_atom": 87}], "other_changing_bonds": [{"atoms": "O11–H31", "length_ang": 1.162, "bond_order": 0.47}, {"atoms": "O12–H32", "length_ang": 1.463, "bond_order": 0.24}, {"atoms": "O13–H31", "length_ang": 1.264, "bond_order": 0.38}, {"atoms": "O13–H32", "length_ang": 1.057, "bond_order": 0.61}]}, {"point": "intermediate 1", "what": "an adduct", "molecules": "Si₄C₂H₁₃O₅⁻ + H₃O⁺ + 2 H₂O", "free_energy_at_25_C_kJ_per_mol": {"ωB97M-V": 138.6, "PBE0-D3(BJ)": 135.3, "r²SCAN-D4": 128.6, "LC-ωPBE-D3(BJ)": 138.6, "ωB97M-V in C-PCM": 149.8}, "energy_without_thermal_terms_by_ωB97M-V_kJ_per_mol": 73.4, "centre": "Si2", "centre's_charge": 1.64, "centre's_neighbours": [{"atoms": "Si2–O10", "group": "O(Si), which leaves", "length_ang": 1.75, "bond_order": 0.59, "charge": -0.97, "hydrogen_bonds_accepted": 1}, {"atoms": "Si2–C1", "group": "CH₃", "length_ang": 1.881, "bond_order": 0.81, "charge": -0.89, "angle_from_the_leaving_atom": 115}, {"atoms": "Si2–C3", "group": "CH₃", "length_ang": 1.886, "bond_order": 0.81, "charge": -0.89, "angle_from_the_leaving_atom": 120}, {"atoms": "Si2–O4", "group": "O(Si)", "length_ang": 1.848, "bond_order": 0.47, "charge": -1.03, "hydrogen_bonds_accepted": 0, "angle_from_the_leaving_atom": 88}, {"atoms": "Si2–O12", "group": "OH", "length_ang": 1.846, "bond_order": 0.49, "charge": -0.9, "hydrogen_bonds_accepted": 1, "angle_from_the_leaving_atom": 88}]}, {"point": "saddle 3", "what": "Between the two ends of its descents, Si2–O10 breaks, H27 moves from O11 to O13 and H31 moves from O13 to O10.", "unstable_mode_per_cm": "458i", "that_mode_mostly_changes": ["O13–H27", "O11–H27"], "free_energy_at_25_C_kJ_per_mol": {"ωB97M-V": 129.2, "PBE0-D3(BJ)": 127.2, "r²SCAN-D4": 116.6, "LC-ωPBE-D3(BJ)": 127.2, "ωB97M-V in C-PCM": 139.7}, "energy_without_thermal_terms_by_ωB97M-V_kJ_per_mol": 75.2, "note": "By ωB97M-V, with the thermal terms, it lies under a neighbouring minimum, and so is no barrier from that side.", "centre": "Si2", "centre's_charge": 1.63, "centre's_neighbours": [{"atoms": "Si2–O10", "group": "O(Si), which leaves", "length_ang": 1.988, "bond_order": 0.36, "charge": -1.0, "hydrogen_bonds_accepted": 1}, {"atoms": "Si2–C1", "group": "CH₃", "length_ang": 1.878, "bond_order": 0.8, "charge": -0.89, "angle_from_the_leaving_atom": 95}, {"atoms": "Si2–C3", "group": "CH₃", "length_ang": 1.883, "bond_order": 0.81, "charge": -0.88, "angle_from_the_leaving_atom": 86}, {"atoms": "Si2–O4", "group": "O(Si)", "length_ang": 1.702, "bond_order": 0.66, "charge": -1.0, "hydrogen_bonds_accepted": 0, "angle_from_the_leaving_atom": 84}, {"atoms": "Si2–O14", "group": "OH", "length_ang": 1.804, "bond_order": 0.53, "charge": -0.91, "hydrogen_bonds_accepted": 1, "angle_from_the_leaving_atom": 169}], "other_changing_bonds": [{"atoms": "O10–H31", "length_ang": 1.541, "bond_order": 0.17}, {"atoms": "O11–H27", "length_ang": 1.163, "bond_order": 0.47}, {"atoms": "O13–H27", "length_ang": 1.263, "bond_order": 0.37}, {"atoms": "O13–H31", "length_ang": 1.028, "bond_order": 0.66}]}, "the products' complex"], "barrier_at_25_C_kJ_per_mol": {"ωB97M-V": 138.6, "PBE0-D3(BJ)": 135.3, "r²SCAN-D4": 128.6, "LC-ωPBE-D3(BJ)": 138.6, "ωB97M-V in C-PCM": 149.8}}, "net_reaction": {"about": "That bond's reaction with the neutral reagent, between separate molecules in the continuum with no explicit water, each at 1 mol/L but for water, which is pure. Against eight measured equilibria, ωB97M-V's net reactions are 28 kJ/mol (109%) too favourable for the four in which HF replaces a borate's OH, and 6 (47%) off on average for the rest.", "smiles": "C[Si]1(C)O[SiH2]O[SiH2]O[SiH2]O1 + O >> C[Si](C)(O)O[SiH2]O[SiH2]O[SiH2]O", "free_energy_at_25_C_kJ_per_mol": {"ωB97M-V": 28.4, "PBE0-D3(BJ)": 25.8, "r²SCAN-D4": 24.9, "LC-ωPBE-D3(BJ)": 30.0, "CCSD(T)": 32.2, "ωB97M-V in C-PCM": 27.4}, "energy_without_thermal_terms_by_ωB97M-V_kJ_per_mol": -4.0}, "starts_in_the_search": 10347, "series": ["Si(CH₃)₂ in a ring of O and SiH₂, in which what changes is the ring's size", "Si(CH₃)₂–O in the ring Si(CH₃)₂O(SiH₂O)₃ with each etchant"], "structures_ang": {"the separate cluster": ["C -0.866 -1.973 -0.118", "Si -0.505 -0.448 -1.106", "C -1.063 -0.517 -2.865", "O -1.227 0.854 -0.381", "Si -1.560 1.551 1.056", "O -0.365 1.235 2.134", "Si 1.224 1.151 2.512", "O 2.022 0.245 1.409", "Si 2.450 -0.080 -0.141", "O 1.127 -0.163 -1.091", "H -1.951 -2.168 -0.083", "H -0.503 -1.863 0.917", "H -0.373 -2.853 -0.563", "H -0.570 -1.349 -3.394", "H -0.822 0.420 -3.391", "H -2.153 -0.674 -2.918", "H -2.810 0.995 1.613", "H -1.660 3.010 0.847", "H 1.346 0.486 3.823", "H 1.794 2.516 2.526", "H 3.317 1.004 -0.649", "H 3.150 -1.380 -0.139"], "the reactants' complex": ["C -1.377 3.061 -0.356", "Si -0.281 1.847 0.507", "C 0.544 2.469 2.033", "O -1.173 0.498 0.911", "Si -2.421 -0.379 0.298", "O -2.098 -0.785 -1.256", "Si -1.101 -1.364 -2.414", "O 0.382 -0.659 -2.274", "Si 1.096 0.818 -2.089", "O 0.900 1.326 -0.544", "O 0.463 -1.300 2.560", "O 2.114 -2.567 -0.731", "O 2.686 -0.551 1.092", "O 0.151 -3.524 0.947", "H -2.194 3.383 0.310", "H -1.826 2.622 -1.262", "H -0.805 3.954 -0.656", "H 1.183 3.335 1.797", "H -0.209 2.787 2.773", "H 1.172 1.688 2.489", "H -3.656 0.427 0.297", "H -2.548 -1.597 1.121", "H -1.687 -1.024 -3.724", "H -0.905 -2.815 -2.239", "H 0.467 1.777 -3.020", "H 2.538 0.643 -2.331", "H 0.285 -2.125 2.046", "H -0.150 -0.647 2.174", "H 2.412 -1.865 -0.102", "H 1.636 -2.074 -1.420", "H 2.341 0.226 0.619", "H 1.945 -0.801 1.698", "H -0.698 -3.539 0.478", "H 0.816 -3.244 0.269"], "saddle 1": ["C -1.090 -2.148 0.113", "Si -0.077 -0.844 -0.798", "C -0.657 -0.315 -2.502", "O 1.212 0.031 -0.132", "Si 1.555 1.568 0.250", "O 1.070 2.621 -0.920", "Si -0.159 3.428 -1.636", "O -1.608 2.853 -1.141", "Si -2.295 1.628 -0.259", "O -1.204 0.515 0.141", "O 1.277 -1.302 2.920", "O 2.150 -2.802 1.011", "O -0.780 -0.054 2.609", "O 1.172 -2.029 -1.344", "H -0.706 -2.294 1.135", "H -1.026 -3.123 -0.396", "H -2.148 -1.862 0.196", "H 0.031 0.443 -2.912", "H -1.674 0.103 -2.525", "H -0.633 -1.174 -3.192", "H 3.029 1.682 0.326", "H 0.957 1.985 1.536", "H -0.038 3.252 -3.098", "H -0.074 4.858 -1.269", "H -2.859 2.237 0.972", "H -3.399 1.094 -1.095", "H 0.299 -0.701 2.730", "H 1.600 -1.865 2.124", "H 1.842 -2.538 0.091", "H 1.988 -0.671 3.125", "H -0.968 0.209 1.633", "H -0.690 0.777 3.102", "H 0.786 -2.803 -1.778", "H 3.118 -2.758 0.985"], "the products' complex": ["C -2.391 -1.165 0.686", "Si -1.549 0.483 0.747", "C -2.620 1.878 1.324", "O -0.990 0.875 -0.764", "Si -0.638 0.450 -2.292", "O 0.426 -0.814 -2.318", "Si 0.495 -2.458 -2.263", "O 0.641 -2.953 -0.713", "Si 1.406 -2.878 0.740", "O 1.744 -1.323 1.149", "O -0.233 0.322 1.750", "O 2.813 0.293 -0.881", "O 1.132 2.549 2.226", "O 2.055 2.865 -0.310", "H -3.253 -1.127 0.000", "H -1.709 -1.953 0.330", "H -2.758 -1.454 1.684", "H -3.011 1.678 2.335", "H -3.476 2.018 0.644", "H -2.049 2.820 1.356", "H -1.868 0.033 -3.000", "H 0.029 1.588 -2.950", "H 1.684 -2.873 -3.033", "H -0.757 -3.020 -2.805", "H 2.703 -3.576 0.643", "H 0.501 -3.501 1.728", "H 0.988 -0.720 1.413", "H 0.256 1.165 1.985", "H 2.520 -0.248 -0.114", "H 2.240 -0.015 -1.604", "H 1.461 2.744 1.309", "H 0.563 3.299 2.460", "H 2.321 1.940 -0.551", "H 1.323 3.077 -0.909"], "saddle 2": ["C 2.125 0.466 2.465", "Si 0.951 0.617 1.005", "C -0.146 2.116 0.684", "O -0.406 -0.252 1.883", "Si -1.988 -0.472 1.761", "O -2.394 -1.185 0.295", "Si -2.052 -2.663 -0.351", "O -0.456 -2.978 -0.184", "Si 1.030 -2.319 0.076", "O 1.003 -0.698 -0.134", "O 0.121 0.218 -2.494", "O 2.280 1.444 -0.030", "O 1.494 2.196 -2.297", "O -2.412 0.642 -1.901", "H 1.712 -0.117 3.300", "H 2.373 1.476 2.835", "H 3.077 0.006 2.152", "H -0.910 1.869 -0.072", "H -0.687 2.396 1.601", "H 0.407 2.994 0.323", "H -2.779 0.779 1.793", "H -2.448 -1.397 2.826", "H -2.415 -2.609 -1.780", "H -2.802 -3.713 0.369", "H 1.929 -2.900 -0.943", "H 1.477 -2.672 1.438", "H -0.856 0.413 -2.332", "H 0.443 -0.222 -1.657", "H -3.044 0.319 -2.562", "H 3.049 0.871 -0.165", "H 0.741 1.201 -2.501", "H 1.890 1.932 -1.353", "H -2.535 0.058 -1.122", "H 2.230 2.182 -2.929"], "intermediate 1": ["C -1.473 2.890 0.543", "Si -0.279 1.443 0.411", "C 0.985 0.984 1.733", "O -1.507 0.264 1.130", "Si -1.562 -1.199 1.776", "O -1.033 -2.369 0.690", "Si -1.634 -2.882 -0.758", "O -1.934 -1.590 -1.716", "Si -1.660 0.015 -1.950", "O -0.372 0.529 -1.079", "O 1.901 -0.723 -1.440", "O 1.007 2.491 -0.399", "O 1.786 -2.470 0.449", "O 3.261 1.306 -0.890", "H -1.587 3.386 -0.436", "H -1.048 3.646 1.226", "H -2.470 2.612 0.913", "H 1.848 1.663 1.763", "H 0.516 0.969 2.729", "H 1.368 -0.034 1.548", "H -0.688 -1.379 2.958", "H -2.963 -1.548 2.119", "H -2.906 -3.603 -0.548", "H -0.607 -3.743 -1.376", "H -1.337 0.177 -3.383", "H -2.876 0.770 -1.591", "H 1.001 -0.265 -1.367", "H 2.585 0.040 -1.199", "H 0.706 2.860 -1.242", "H 0.824 -2.523 0.637", "H 2.044 -3.365 0.179", "H 1.913 -1.436 -0.703", "H 3.769 1.244 -0.066", "H 2.421 1.841 -0.662"], "saddle 3": ["C -0.570 -0.234 -2.521", "Si -0.077 -0.811 -0.803", "C -1.139 -2.090 0.081", "O 1.243 0.023 -0.127", "Si 1.651 1.559 0.191", "O 1.161 2.585 -1.002", "Si -0.074 3.440 -1.652", "O -1.513 2.940 -1.057", "Si -2.238 1.688 -0.247", "O -1.170 0.549 0.149", "O 1.325 -1.260 2.878", "O 2.033 -2.871 0.995", "O -0.685 0.072 2.625", "O 1.056 -2.098 -1.365", "H -1.350 0.538 -2.571", "H -0.926 -1.102 -3.100", "H 0.321 0.153 -3.043", "H -2.204 -1.855 -0.067", "H -0.959 -2.082 1.167", "H -0.948 -3.110 -0.283", "H 3.128 1.631 0.224", "H 1.096 2.037 1.477", "H -0.047 3.242 -3.116", "H 0.093 4.869 -1.310", "H -2.837 2.262 0.984", "H -3.316 1.187 -1.136", "H 0.356 -0.635 2.729", "H 1.229 -1.803 3.678", "H 1.690 -2.633 0.080", "H 1.552 -1.899 2.105", "H -0.898 0.290 1.643", "H -0.517 0.923 3.061", "H 1.823 -1.735 -1.832", "H 1.713 -3.770 1.165"]}, "run_times": ["search by a learned potential (OrbMol-v2) plus a model of solvation (34 atoms): 884 s on 32 vCPUs (Intel Xeon).", "convergence of saddles, with the descents to their ends, by B3LYP-D4 in C-PCM water, in PySCF, 3 runs (34 atoms): 1,119 to 1,469 s each on 16 vCPUs (AMD EPYC).", "relaxation of the lowest candidates by B3LYP-D4 in C-PCM water, in PySCF, 3 runs (34 atoms): 689 to 767 s each on 16 vCPUs (AMD EPYC).", "vibrations by B3LYP-D4 in C-PCM water, in PySCF, 6 runs (34 atoms): 928 to 1,362 s each on 32 vCPUs (AMD EPYC, Intel Xeon).", "search by a learned potential (OrbMol-v2) plus a model of solvation, 3 runs (12 to 25 atoms): 287 to 451 s each on 16 vCPUs (AMD EPYC).", "relaxation of the lowest candidates by B3LYP-D4 in C-PCM water, in PySCF, 2 runs (22 to 25 atoms): 381 to 424 s each on 8 vCPUs (AMD EPYC, Intel Xeon).", "vibrations by B3LYP-D4 in C-PCM water, in PySCF, 2 runs (22 to 25 atoms): 471 to 725 s each on 16 vCPUs (AMD EPYC).", "relaxation of the lowest candidates by B3LYP-D4 in C-PCM water, in PySCF, 2 runs (3 to 12 atoms): 17 to 133 s each on 4 vCPUs (AMD EPYC).", "vibrations by B3LYP-D4 in C-PCM water, in PySCF, 2 runs (3 to 12 atoms): 7 to 235 s each on 4 vCPUs (AMD EPYC, Intel Xeon).", "search by a learned potential (OrbMol-v2) plus a model of solvation (3 atoms): 10 s on 4 vCPUs (AMD EPYC).", "def2-TZVPD single points in PySCF, in four functionals in SMD water, and in ωB97M-V also in C-PCM and a vacuum, 6 runs (34 atoms): 928 to 1,233 s each on 8 vCPUs (AMD EPYC, Intel Xeon).", "def2-TZVPD single points in PySCF, in four functionals in SMD water, and in ωB97M-V also in C-PCM and a vacuum, 4 runs (3 to 25 atoms): 18 to 870 s each on 4 vCPUs (AMD EPYC, Intel Xeon)."]}